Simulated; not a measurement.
{"subject": "anatase TiO₂ with H on 0.781% of the O sites (4.6×10²⁰ cm⁻³)", "series": ["Dopants on 0.781% of the O sites of anatase TiO₂ (4.6×10²⁰ cm⁻³)", "H on O in anatase TiO₂"], "host": {"name": "anatase TiO₂", "space_group": "I4_1/amd", "conventional_vectors_ang": {"a": [3.778, 0.0, 0.0], "b": [0.0, 3.778, 0.0], "c": [0.0, 0.0, 9.58]}, "about": "Its lattice was relaxed beforehand in our DFT code, with r²SCAN.", "conduction_edge_at": "Γ", "valence_edge_at": "0.86 of the way from Γ to X"}, "cell": {"about": "One neutral dopant in a periodic cell with the undoped lattice, so the dopants form an ordered array, all of them substitutional, with no pairs, clusters or compensating defects. It doesn't show whether so much can be dissolved, or how much of it would be active in a real sample. In particular, one neutral dopant can't form a negative DX centre by taking another's electron.", "formula": "Ti64O127H", "nearest_dopants_apart_ang": 14.3, "vectors_ang": [[-7.555, -7.555, 9.58], [-7.555, 7.555, -9.58], [7.555, -7.555, -9.58]]}, "structure": {"method": "r²SCAN in VASP 6.6.1 (our patched build), on a k-mesh of 3×3×3, through Γ, with our own optimiser. PBEsol first relaxed 6 starts with no symmetry in a cell of 96 atoms: the dopant on its site, with its neighbours moved out or in, with a bond broken in either of two ways, and shaken. r²SCAN then relaxed the lowest few there, each with the symmetry that it nearly had, and the best once more with no symmetry and a bond stretched. The lowest, and up to three others that might be lower at this concentration, were then relaxed in this cell. A form with less symmetry is taken only if it's lower by about 0.03 eV. In r²SCAN, a dopant whose valence differs from the replaced atom's began with a moment, and unless one is given lost it, or was lower without it. A hybrid's own relaxation, which wasn't run, might trap a carrier that this leaves free.", "site": "O site, beside 3 Ti", "point_group": "mm2", "keeps_the_site's_symmetry": true, "dopant's_move_ang": 0.01, "bonds_ang": ["Ti 2.016", "Ti 2.016", "Ti 2.090"], "the_replaced_atom's_bonds_ang": ["Ti 1.932", "Ti 1.932", "Ti 1.988"], "atoms_near_the_dopant_ang": ["H 0.000 0.000 0.000", "Ti 0.000 1.973 0.413", "Ti 0.000 -1.973 0.413", "Ti 0.000 0.000 -2.090", "O 0.000 1.827 -1.523", "O 0.000 -1.827 -1.523", "O 1.872 1.809 0.792", "O 1.872 -1.809 0.792", "O -1.872 1.809 0.792", "O -1.872 -1.809 0.792", "O 0.000 -1.876 2.387", "O 0.000 1.876 2.387", "O -1.896 0.000 -2.408", "O 1.896 0.000 -2.408", "O 1.897 0.000 3.210", "O -1.897 0.000 3.210", "O 0.000 3.778 0.004", "O 0.000 -3.778 0.004", "O -3.806 0.000 -0.018", "O 3.806 0.000 -0.018", "Ti 1.892 -1.880 2.799", "Ti -1.892 1.880 2.799", "Ti -1.892 -1.880 2.799", "Ti 1.892 1.880 2.799", "O 0.000 0.000 -3.989"]}, "lattice_strain": {"method": "r²SCAN in VASP 6.6.1 (our patched build): the doped cell's stress, less the undoped cell's and corrected for the plane waves' cutoff and the forces left on its atoms, over the host's stiffness. This is the strain that would free the cell, to first order, averaged over the dopant's orientations. It includes the free carriers' own effect. The bands below are at the undoped lattice, and the gap's further change is the undoped host's under this strain, in r²SCAN.", "known_error": "Against measured lattices, for 17 dopants in Si, Ge, diamond, GaAs, GaSb and two oxides, the median error in the strain over the dopants' density was 0.25 Å³, or 9%, with every sign right, which passed our check. In those oxides, Nb's in SrTiO₃ was 1% too large, and Sn's in In₂O₃ 37% too small. It has no layered host.", "mean_linear_strain_percent": -0.007, "by_axis_percent": {"across c": 0.065, "along c": -0.152}, "linear_strain_over_the_dopants'_density_ang3": -0.16, "gap's_further_change_eV": -0.008}, "bands": {"method": "Each method is a self-consistent run in VASP 6.6.1 (our patched build) on the structure above, with a Gaussian smearing of 0.08 eV and no spin–orbit coupling. Our own script unfolds its orbitals by projecting them on the host's Bloch states. A doped cell's band edge is where most of the weight of the host's edge state has gone, so the dopant's own states may lie in the gap beyond it. Where the dopant splits degenerate states, an edge or valley is the mean of those that fold onto one k-point of the cell. Changes are from the same cell with no dopant, and an edge's own shift is against the mean potential at the cores of the host's atoms beyond the dopant's neighbours. A share on an atom is that of the weight within all the atoms' spheres. Carriers count as free where over half of their orbital (or 35%, if that gives a whole number of them) lies on the host's few states nearest the edge, or nearly all on its nearest dozen, and the edge itself holds some. Two filled orbitals that share one such state evenly count as one. The plane waves reach 430 eV, with the PAW files H_GW, O_GW and Ti_sv. The undoped host's Fermi surface for that many carriers comes from fine k-meshes of its primitive cell, in the same method, at 0 K, and gives the rigid bands' values. The unfolded band's shift and slope at 2 pairs of k-points then give the values with the dopant, and those with the same carriers in a uniform background in its place. Those points lie away from the array's Bragg planes, on HSE06's surface for the nearest of 0.5, 1, 2 or 3 carriers in the cell. An ordered array also slows an orbital just by mixing in the host's states that it folds nearby, as a random alloy wouldn't. So the slope is divided by that which the same mixture of up to 14 of the nearest would have in the rigid bands. The Fermi level and the edges keep the array's repulsion between those states, except among nearly level ones, whose mean is taken. The optical mass is ne²/ε₀ωp², with ωp unscreened, so a measured plasma edge lies lower by about √ε∞. It has no enhancement by phonons. None of these functionals has the carriers' dynamical screening, which narrows a real doped crystal's gap, and only the hybrid has part of their exchange. The array folds host states near the conduction edge onto each other, and the dopant's self-consistent potential mixes them. The scattering potential is the root-mean-square matrix element between those that first become nearly level, about 0.12 eV from the edge and 0.66 Å⁻¹ apart, times the cell's volume. Where a second band is nearly level at the same wavevector, the mean includes the element with it too, which may be zero by symmetry. In the Born approximation the rate of scattering between them goes as its square. It isn't a mobility, and says nothing of scattering between other states. It's left out where the dopant mixes them strongly with further levels.", "known_error": "The masses missed our check against measured plasma energies: for 10 pairs of host and dopant, HSE06's median error was 32%, and the meta-GGAs' 19 to 34%. In HSE06, Mo in In₂O₃ got no mass, and counts as a miss. P in Ge was within 1%, Sn in In₂O₃ about 10% too light, C in GaAs 45% too heavy, and Nb in SrTiO₃ 65% too light. Two labs' masses for Al in ZnO themselves differ by a factor of 1.8. The rise of the absorption edge, or of the Fermi level over the valence edge, missed our check: for 10 donors in oxides and GaN, HSE06's was always above the measured one, by a median of 0.24 eV, or 82%, and the meta-GGAs' by 0.23 to 0.29 eV. It had the right order in 39 of the 41 pairs of one lab's samples that differ by over 0.05 eV. The gap's narrowing by carriers missed our check: for Si in β-Ga₂O₃ and Zn in GaAs, HSE06 gave only about 12% of that inferred from measurements, and the meta-GGAs about 5%. In our tests on F in ZnO and Al in Si, a cutoff of 620 eV with finer grids moved the meta-GGAs' change of gap, Fermi level and mass by at most 1%. For Al in 54 atoms of Si, a finer k-mesh moved HSE06's by 3%, 1% and under 1%. The array's shape matters. For 147 dopants in two shapes of cell, scaled to one concentration, r²SCAN's change of gap differed by a median of 0.012 eV (28% of it), and for one in ten by over 0.04 eV, or more than its own size. Between two shapes of cell, for 120 donors and acceptors in r²SCAN, the dopant's effect on the Fermi level differed by a median of 0.006 eV (2% of its depth), and for one in ten by over 0.04 eV (9%). Its effect on the mass differed by under 4% of the mass for nine in ten.", "r²SCAN, a meta-GGA": {"k_mesh": "3×3×3, through Γ", "spin": "It was run without spin.", "outcome": "Each dopant gives 1 free electron to the host's conduction band, or 4.6×10²⁰ cm⁻³.", "undoped_gap_eV": 2.548, "gap_change_eV": 0.046, "conduction_edge": {"shift_eV": 0.02, "weight_kept_percent": 99, "on_the_dopant_percent": 0.0}, "valence_edge": {"shift_eV": -0.025, "weight_kept_percent": 98, "on_the_dopant_percent": 0.0}, "free_electrons": {"with_the_dopant": {"fermi_level_above_the_conduction_edge_eV": 0.203, "fermi_level_above_the_valence_edge_eV": 2.797, "optical_mass_in_electron_masses": 0.812, "unscreened_plasma_energy_eV": 0.881}, "undoped_in_a_uniform_background": {"gap_change_eV": 0.021, "fermi_level_above_the_conduction_edge_eV": 0.212, "optical_mass_in_electron_masses": 0.771, "unscreened_plasma_energy_eV": 0.904}, "undoped_with_rigid_bands": {"fermi_level_above_the_conduction_edge_eV": 0.213, "optical_mass_in_electron_masses": 0.77, "optical_mass_by_axis": {"across c": 0.541, "along c": 5.09}, "unscreened_plasma_energy_eV": 0.905, "states_at_the_fermi_level_per_eV_cm3": 3.6e+21}, "rigid_bands'_change_with_spin_orbit_coupling": {"fermi_level's_depth_eV": 0.0, "optical_mass_percent": 0}}, "band_at_the_fermi_surface": {"slope_over_the_undoped_band's": 0.95, "at_each_pair_of_k_points": [0.94, 0.96], "with_only_the_seven_nearest_put_down_to_the_array": 0.95, "with_the_array's_own_slowing": 0.94, "weight_kept_percent": 97, "on_the_dopant_percent": 0.0, "on_the_replaced_atom_when_undoped_percent": 0.0}, "scattering_potential_for_electrons_eV_ang3": 11.0}, "TASK, a meta-GGA made for band gaps": {"k_mesh": "3×3×3, through Γ", "spin": "It was run without spin.", "outcome": "Each dopant gives 1 free electron to the host's conduction band, or 4.6×10²⁰ cm⁻³.", "undoped_gap_eV": 2.993, "gap_change_eV": 0.052, "conduction_edge": {"shift_eV": 0.026, "weight_kept_percent": 99, "on_the_dopant_percent": 0.0}, "valence_edge": {"shift_eV": -0.027, "weight_kept_percent": 98, "on_the_dopant_percent": 0.0}, "free_electrons": {"with_the_dopant": {"fermi_level_above_the_conduction_edge_eV": 0.193, "fermi_level_above_the_valence_edge_eV": 3.238, "optical_mass_in_electron_masses": 0.851, "unscreened_plasma_energy_eV": 0.861}, "undoped_in_a_uniform_background": {"gap_change_eV": 0.027, "fermi_level_above_the_conduction_edge_eV": 0.201, "optical_mass_in_electron_masses": 0.811, "unscreened_plasma_energy_eV": 0.882}, "undoped_with_rigid_bands": {"fermi_level_above_the_conduction_edge_eV": 0.202, "optical_mass_in_electron_masses": 0.81, "optical_mass_by_axis": {"across c": 0.569, "along c": 5.26}, "unscreened_plasma_energy_eV": 0.882, "states_at_the_fermi_level_per_eV_cm3": 3.8e+21}}, "band_at_the_fermi_surface": {"slope_over_the_undoped_band's": 0.95, "at_each_pair_of_k_points": [0.94, 0.96], "with_only_the_seven_nearest_put_down_to_the_array": 0.95, "with_the_array's_own_slowing": 0.94, "weight_kept_percent": 98, "on_the_dopant_percent": 0.0, "on_the_replaced_atom_when_undoped_percent": 0.0}}, "LAK, a meta-GGA made for gaps and bonding": {"k_mesh": "3×3×3, through Γ", "spin": "It was run without spin.", "outcome": "Each dopant gives 1 free electron to the host's conduction band, or 4.6×10²⁰ cm⁻³.", "undoped_gap_eV": 2.74, "gap_change_eV": 0.044, "conduction_edge": {"shift_eV": 0.019, "weight_kept_percent": 99, "on_the_dopant_percent": 0.0}, "valence_edge": {"shift_eV": -0.025, "weight_kept_percent": 97, "on_the_dopant_percent": 0.0}, "free_electrons": {"with_the_dopant": {"fermi_level_above_the_conduction_edge_eV": 0.196, "fermi_level_above_the_valence_edge_eV": 2.98, "optical_mass_in_electron_masses": 0.846, "unscreened_plasma_energy_eV": 0.863}, "undoped_in_a_uniform_background": {"gap_change_eV": 0.021, "fermi_level_above_the_conduction_edge_eV": 0.206, "optical_mass_in_electron_masses": 0.801, "unscreened_plasma_energy_eV": 0.887}, "undoped_with_rigid_bands": {"fermi_level_above_the_conduction_edge_eV": 0.206, "optical_mass_in_electron_masses": 0.8, "optical_mass_by_axis": {"across c": 0.562, "along c": 5.13}, "unscreened_plasma_energy_eV": 0.888, "states_at_the_fermi_level_per_eV_cm3": 3.7e+21}}, "band_at_the_fermi_surface": {"slope_over_the_undoped_band's": 0.94, "at_each_pair_of_k_points": [0.93, 0.95], "with_only_the_seven_nearest_put_down_to_the_array": 0.94, "with_the_array's_own_slowing": 0.94, "weight_kept_percent": 97, "on_the_dopant_percent": 0.0, "on_the_replaced_atom_when_undoped_percent": 0.0}}, "no_result": {"HSE06": "It wasn't run in this cell."}}, "run_times": ["PBEsol relaxation of a doped cell in VASP, 6 runs (96 atoms): 1,292 to 2,614 s each on 8 vCPUs (AMD EPYC, Intel Xeon).", "r²SCAN relaxation of a doped cell in VASP, 3 runs (96 to 192 atoms): 1,977 to 10,268 s each on 32 vCPUs (AMD EPYC, Intel Xeon).", "r²SCAN bands of the doped cell in VASP (192 atoms): 4,250 s on 32 vCPUs (AMD EPYC).", "r²SCAN bands of the undoped cell in VASP (192 atoms): 6,708 s on 32 vCPUs (AMD EPYC).", "r²SCAN bands of the undoped cell with carriers in a uniform background in VASP (192 atoms): 4,029 s on 32 vCPUs (AMD EPYC).", "TASK bands of the doped cell in VASP (192 atoms): 13,928 s on 32 vCPUs (Intel Xeon).", "TASK bands of the undoped cell in VASP (192 atoms): 9,310 s on 32 vCPUs (AMD EPYC).", "TASK bands of the undoped cell with carriers in a uniform background in VASP (192 atoms): 13,835 s on 32 vCPUs (Intel Xeon).", "LAK bands of the doped cell in VASP (192 atoms): 4,782 s on 32 vCPUs (AMD EPYC).", "LAK bands of the undoped cell in VASP (192 atoms): 3,326 s on 32 vCPUs (Intel Xeon).", "LAK bands of the undoped cell with carriers in a uniform background in VASP (192 atoms): 4,028 s on 32 vCPUs (AMD EPYC).", "r²SCAN stress of the doped cell in VASP (192 atoms): 15,266 s on 32 vCPUs (Intel Xeon).", "r²SCAN stress of the undoped cell in VASP (192 atoms): 6,892 s on 32 vCPUs (AMD EPYC)."]}